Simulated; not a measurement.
{"formula": "Ti2MoZn", "space_group": "P4/mmm", "property": "plasma frequency and Fermi velocity", "method": {"name": "r²SCAN", "program": "The DFT code and BoltzTraP2 26.3.1", "known_error": "In our tests on 28 metals, its plasma frequencies missed the measured ones by 13% in the median and were mostly too high, most of all in the magnets Fe and FeSn, at 1.7 and 2.6 times the measured."}, "notes": ["BoltzTraP2 interpolated the bands from 294 irreducible k-points. The sums over the Fermi surface are at 300 K, without spin–orbit coupling. The plasma frequency is Drude's, unscreened. All electrons are taken to have one mean free path λ, which isn't calculated. Correlations that make electrons heavier are left out."], "structure": {"cell": {"a": 4.299, "c": 3.329}, "sites": [["Ti", "2e", 0, 0.5, 0.5], ["Mo", "1a", 0, 0, 0], ["Zn", "1c", 0.5, 0.5, 0]], "relaxed_in": "r²SCAN", "starting_structure": "a calculated one from the Open Quantum Materials Database"}, "values": {"plasma_frequency_eV": 4.52, "rms_fermi_velocity_1e5_m_per_s": 3.55, "resistivity_times_mean_free_path_1e-16_ohm_m2": 9.12, "lowest_plasma_frequency_eV": 3.96, "highest_plasma_frequency_eV": 5.46, "resistivity_times_mean_free_path_along_best_axis_1e-16_ohm_m2": 6.31, "resistivity_times_mean_free_path_along_worst_axis_1e-16_ohm_m2": 11.7}, "ground_state": {"method": "r²SCAN", "program": "dft", "energy_above_hull_meV_per_atom": 31, "magnetic_order": "none"}, "notes_on_the_results": {"notes": ["The plasma frequency is 3.96 eV in the ab plane and 5.46 along c, with a root mean square of 4.52. On their own k-mesh, these sums have 0.95 states per eV and atom at the Fermi level.", "The resistivity times λ is 11.7 × 10⁻¹⁶ Ω m² in the ab plane and 6.31 along c, with a harmonic mean of 9.12.", "The remaining notes are on the crystal's structure and ground state.", "The crystal lies 31 meV per atom above another structure of this formula, one from OQMD in space group P4/mmm too but with its atoms arranged differently."]}, "run_times": {"this_property": ["r²SCAN single point with band energies, 3 runs (4 atoms, 686 k-points): from 9 s (bands at 120 k-points) to 15 s (bands at 320 k-points) on 4 vCPUs (Intel Xeon), summing to 35 s.", "BoltzTraP2, band interpolation and Boltzmann transport, 2 runs (4 atoms, 6 bands): 5 s (294 irreducible k-points) and 6 s (120 irreducible k-points) on 4 vCPUs (Intel Xeon).", "Together these used 3.1 vCPU-minutes."]}}